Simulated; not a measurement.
{"series": "Capture at the levels of C_O–Lu_Hf in monoclinic HfO₂", "what_changes": "the charge", "about": "These values are gathered from the members' own records, and the series may have further members that aren't given here. A pair of members is compared in the methods that have both. The methods disagree on it if two put it in opposite orders, each by more than any stated margin, and it's otherwise too close to tell if one is within that margin. Signs are counted likewise. A percentage is null where the mean size is within the margin. Agreement between methods doesn't show that they're right.", "quantities": [{"quantity": "the level above the valence band, in eV", "methods_and_checks": ["DFT, in supercells of 120 to 224 sites, with the screened hybrid HSE06, r²SCAN with 1/ε∞ of exact exchange (DD-r²SCAN), the middle-range hybrid HISS and plain r²SCAN. Each has its own band edges and its own curves, along the line between the two charges' minima. A small v is a vacancy. HSE06's levels passed their lab check, missing 55 measured ones, mostly in Si, Ge and GaN, by 0.13 eV on average (10% of the gap), while HISS's and r²SCAN's failed it. HSE06's differences within a host missed by 0.14 eV, nearly their own mean size, its only three in oxides were about 0.4 eV too shallow, and no gate oxide or silicon nitride was checked."], "members": [{"member": "(+3/+2)", "note": "It lies on site 2 of O's 2 kinds (3 Hf at a mean 2.08 Å in the crystal). Its own record has further notes. In C_O–Lu_Hf(+3), C has left its site. In C_O–Lu_Hf(+2), C has left its site.", "HSE06": 2.61, "DD-r²SCAN": 2.96, "HISS": 3.11}, {"member": "(+2/+1)", "note": "It lies on site 2 of O's 2 kinds (3 Hf at a mean 2.08 Å in the crystal). +1 is never the stable charge. Its own record has further notes. In C_O–Lu_Hf(+2), C has left its site.", "HSE06": 3.29, "DD-r²SCAN": 3.79, "HISS": 3.91, "r²SCAN": 2.52}, {"member": "(-1/-2)", "note": "It lies on site 1 of O's 2 kinds (4 Hf at a mean 2.20 Å in the crystal). -1 is never the stable charge. -2 is never the stable charge. Its own record has further notes.", "HSE06": 3.47, "DD-r²SCAN": 3.75, "HISS": 4.01, "r²SCAN": 2.5}], "agreement": {"margin": 0.03, "all methods": {"on_each_member's_sign": {"disagree": 0}}, "DD-r²SCAN against HSE06": {"on_each_member's_sign": {"disagree": 0}, "mean_difference": 0.377, "mean_absolute_difference_as_percent_of_the_mean_size": 12.1, "mean_absolute_difference_in_changes_between_members_as_percent_of_their_mean_size": 25.6}, "HISS against HSE06": {"on_each_member's_sign": {"disagree": 0}, "on_each_pair's_order": {"disagree": 0}, "mean_difference": 0.553, "mean_absolute_difference_as_percent_of_the_mean_size": 17.7, "mean_absolute_difference_in_changes_between_members_as_percent_of_their_mean_size": 14.0}, "r²SCAN against HSE06": {"on_each_member's_sign": {"disagree": 0}, "on_each_pair's_order": {"agree": 0, "disagree": 0}, "mean_difference": -0.87, "mean_absolute_difference_as_percent_of_the_mean_size": 25.7, "mean_absolute_difference_in_changes_between_members_as_percent_of_their_mean_size": 111.1}}}, {"quantity": "the mean of the two charges' relaxation energies, in eV", "methods_and_checks": ["DFT, in supercells of 120 to 224 sites, with the screened hybrid HSE06, r²SCAN with 1/ε∞ of exact exchange (DD-r²SCAN), the middle-range hybrid HISS and plain r²SCAN. Each has its own band edges and its own curves, along the line between the two charges' minima. A small v is a vacancy. These missed their lab check: 20 in HSE06, mostly in GaN, were too large by 0.17 eV on average (53% of their mean), as an offset and not a factor, though changes within a host were good to 28%."], "members": [{"member": "(+3/+2)", "note": "It lies on site 2 of O's 2 kinds (3 Hf at a mean 2.08 Å in the crystal). Its own record has further notes. In C_O–Lu_Hf(+3), C has left its site. In C_O–Lu_Hf(+2), C has left its site.", "HSE06": 1.36, "DD-r²SCAN": 1.42, "HISS": 1.5}, {"member": "(+2/+1)", "note": "It lies on site 2 of O's 2 kinds (3 Hf at a mean 2.08 Å in the crystal). +1 is never the stable charge. Its own record has further notes. In C_O–Lu_Hf(+2), C has left its site.", "HSE06": 1.13, "DD-r²SCAN": 1.17, "HISS": 1.21}, {"member": "(-1/-2)", "note": "It lies on site 1 of O's 2 kinds (4 Hf at a mean 2.20 Å in the crystal). -1 is never the stable charge. -2 is never the stable charge. Its own record has further notes. HSE06's, DD-r²SCAN's, HISS's and r²SCAN's rest on an extended curve.", "HSE06": 2.55, "DD-r²SCAN": 2.64, "HISS": 2.74, "r²SCAN": 2.32}]}, {"quantity": "the classical barrier to capturing an electron, in eV, where the level is in the gap and the curves give one under 2.5", "methods_and_checks": ["DFT, in supercells of 120 to 224 sites, with the screened hybrid HSE06, r²SCAN with 1/ε∞ of exact exchange (DD-r²SCAN), the middle-range hybrid HISS and plain r²SCAN. Each has its own band edges and its own curves, along the line between the two charges' minima. A small v is a vacancy. These missed their lab check: half of 16 in HSE06 were 0.12 to 2.3 eV where the measured activation energy is under 0.09, so a high one doesn't show that the real capture is slow."], "members": [{"member": "(+3/+2)", "note": "It lies on site 2 of O's 2 kinds (3 Hf at a mean 2.08 Å in the crystal). Its own record has further notes. In C_O–Lu_Hf(+3), C has left its site. In C_O–Lu_Hf(+2), C has left its site. HSE06's, DD-r²SCAN's and HISS's rest on an extended curve."}, {"member": "(+2/+1)", "note": "It lies on site 2 of O's 2 kinds (3 Hf at a mean 2.08 Å in the crystal). +1 is never the stable charge. Its own record has further notes. In C_O–Lu_Hf(+2), C has left its site."}, {"member": "(-1/-2)", "note": "It lies on site 1 of O's 2 kinds (4 Hf at a mean 2.20 Å in the crystal). -1 is never the stable charge. -2 is never the stable charge. Its own record has further notes. HSE06's, DD-r²SCAN's, HISS's and r²SCAN's rest on an extended curve.", "HSE06": 0.07, "DD-r²SCAN": 0.02, "HISS": 0.06, "r²SCAN": 0.07}]}, {"quantity": "the classical barrier to capturing a hole, in eV, where the level is in the gap and the curves give one under 2.5", "methods_and_checks": ["DFT, in supercells of 120 to 224 sites, with the screened hybrid HSE06, r²SCAN with 1/ε∞ of exact exchange (DD-r²SCAN), the middle-range hybrid HISS and plain r²SCAN. Each has its own band edges and its own curves, along the line between the two charges' minima. A small v is a vacancy. These missed their lab check: half of 16 in HSE06 were 0.12 to 2.3 eV where the measured activation energy is under 0.09, so a high one doesn't show that the real capture is slow."], "members": [{"member": "(+3/+2)", "note": "It lies on site 2 of O's 2 kinds (3 Hf at a mean 2.08 Å in the crystal). Its own record has further notes. In C_O–Lu_Hf(+3), C has left its site. In C_O–Lu_Hf(+2), C has left its site."}, {"member": "(+2/+1)", "note": "It lies on site 2 of O's 2 kinds (3 Hf at a mean 2.08 Å in the crystal). +1 is never the stable charge. Its own record has further notes. In C_O–Lu_Hf(+2), C has left its site."}, {"member": "(-1/-2)", "note": "It lies on site 1 of O's 2 kinds (4 Hf at a mean 2.20 Å in the crystal). -1 is never the stable charge. -2 is never the stable charge. Its own record has further notes. HSE06's is not found, as the level stops moving."}]}]}